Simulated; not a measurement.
{"formula": "Cr2GeC", "space_group": "P6_3/mmc", "property": "relaxed structure and ground state", "method": {"name": "SCAN", "program": "VASP 6.6.1", "in_general": "The crystal is relaxed with density functional theory in VASP, a plane-wave PAW code, using SCAN, a meta-GGA functional, with spin. DFT starts from a learned potential's guess (PET-MAD or PET-OMat) where that lies near the starting structure, and from the starting structure too where the guess goes far. A few collinear magnetic orders are tried wherever a moment survives, and the relaxation keeps the starting symmetry unless such an order lowers it. All this is at 0 K, for perfectly ordered crystals, without zero-point energy, spin–orbit coupling, a Hubbard U or long-range dispersion forces. VASP gives the energies, forces and stresses, and our own optimiser moves the atoms and the cell, with the stress corrected for the finite cutoff."}, "values": {"volume_Å3_per_atom": 11.83, "density_g_per_cm3": 6.62, "formation_energy_eV_per_atom": -0.042, "band_gap_eV": 0.0, "magnetic_order": "antiferromagnetic", "net_spin_moment_μB_per_formula_unit": 0.0, "largest_atomic_spin_moment_μB": 1.96}, "structure": {"cell": {"a": 3.014, "c": 12.031}, "sites": [["Cr", "4f", "1/3", "2/3", 0.5849], ["Ge", "2c", "1/3", "2/3", 0.25], ["C", "2a", 0, 0, 0]], "relaxed_in": "SCAN", "starting_structure": "a calculated one from the Materials Project", "before_relaxation": {"space_group": "P6_3/mmc", "cell": {"a": 2.982, "c": 12.217}, "sites": [["Cr", "4f", "1/3", "2/3", 0.5888], ["Ge", "2c", "1/3", "2/3", 0.25], ["C", "2a", 0, 0, 0]]}}, "notes_on_the_results": {"notes": ["Relaxed Cr₂GeC: space group P6_3/mmc, 8 atoms in the primitive cell, 11.83 Å³ per atom, 6.62 g/cm³", "Neighbours: Cr has 3 C at 2.02 Å, 3 Ge at 2.64 Å and 9 Cr (3 at 2.68 and 6 at 3.01 Å). Ge has 6 Cr at 2.64 Å and 6 Ge at 3.01 Å [anticuboctahedron]. C has 6 Cr at 2.02 Å [CCr₆ octahedron, angles 83 to 97°].", "Formation energy: −0.042 eV per atom, from antiferromagnetic bcc Cr (space group Im-3m), Ge (space group Fd-3m) and graphite (space group P6_3/mmc).", "Magnetism: antiferromagnetic, with no net moment. Spins are opposed in all of the Cr–Cr pairs at 2.68 Å and in none at 3.01 Å. The spins form (001) layers 2.0 to 4.0 Å apart, two up and two down. The moments within atomic spheres, whose radii are about 0.4 of each atom's shortest bond and so grow with it, are Cr ±1.96, Ge ±0.08 μB.", "This is the lowest state found from 21 collinear starts. On one structure close to the final one, rougher runs with fewer k-points give the states these energies in meV per Cr, by the share of Cr–Cr pairs that are opposed: this order (all at 2.68 Å and none at 3.97 Å), −110; all at 2.68 Å and all at 3.97 Å, −81; parallel, 0; 1/3 at 2.68 Å and none at 3.97 Å, +25. With each relaxed and with the full k-points, this state lies 80 meV per Cr below parallel spins. The list leaves out further states, from +43 up.", "Band gap (SCAN): none, so it is a metal. The density of states at the Fermi level, averaged over about 0.1 eV, is 0.46 per eV per atom."]}, "run_times": {"this_calculation": ["VASP, SCAN single point, 17 runs (8 atoms, light settings): from 2.8 min (363 k-points) to 57 min (72 k-points, spin-polarised) on 4 vCPUs (AMD EPYC), summing to 2.6 h.", "VASP, SCAN single point, 11 runs (spin-polarised): from 4.3 min (8 atoms, 676 k-points) to 27 min (16 atoms, 264 k-points) on 16 vCPUs, summing to 2.0 h.", "The learned potential PET-OMat, finite-difference Hessian to precondition DFT's relaxation, 14 runs: from 8 s to 11 s (both of those: 8 atoms) on 4 vCPUs (AMD EPYC), summing to 2.2 min.", "VASP, SCAN relaxation, 14 runs (spin-polarised): from 9.4 min (8 atoms, 300 k-points, 4 steps) to 2.2 h (16 atoms, 100 k-points, 9 steps) on 16 vCPUs, summing to 10 h.", "VASP, SCAN single point with band energies (8 atoms, 676 k-points, bands at 123 k-points, spin-polarised): 13 min on 16 vCPUs (AMD EPYC).", "Together these used 209 vCPU-hours."]}}